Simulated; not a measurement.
{"formula": "BiPdSbO6", "space_group": "P312", "property": "Seebeck coefficient against doping and temperature", "of": {"carriers": "holes"}, "method": {"name": "Boltzmann equation at a constant relaxation time, on HSE06's bands with spin–orbit coupling, as our own script fitted them to its levels and r²SCAN's", "program": "The DFT code and BoltzTraP2 26.3.1", "known_error": "In our tests on 16 doped crystals with gaps under 1 eV in r²SCAN, it missed 66 measured coefficients by 20 μV/K in the median, and nine in ten by under 70."}, "notes": ["BoltzTraP2 interpolated the bands from 111 k-points that symmetry leaves distinct, and misses further points near the edges by about 2 meV.", "Each mass is that of one parabolic band with as many holes and the same conductivity or Seebeck coefficient.", "The values without an axis are for grains of all orientations side by side.", "While one sign of carrier conducts, the coefficient depends on how the relaxation time changes with energy, and not on its length. The second set of values has scattering in proportion to the density of states, which in doped crystals missed measurements by more, nearly always falling short, and sometimes had the wrong sign.", "Doping only moves the Fermi level in the static crystal's bands, which is crude at 10²¹ per cm³. Phonon drag and polarons are left out, and whether the crystal can be so doped or so heated isn't calculated.", "The remaining notes are on the crystal's structure and ground state.", "In our tests on compounds of Rh, Ir, Pd, Pt or Au with oxygen or a halogen, the gap in r²SCAN was typically 30 to 50% narrower than HSE06's, which may itself be too wide.", "With spin–orbit coupling a gap in r²SCAN is usually too narrow, so it needn't be nearer the real one than the gap without."], "caution": "Some of these results are doubtful; see the notes after them.", "structure": {"cell": {"a": 5.238, "c": 4.995}, "sites": [["Bi", "1a", 0, 0, 0], ["Pd", "1d", "1/3", "2/3", 0.5], ["Sb", "1f", "2/3", "1/3", 0.5], ["O", "6l", -0.001, 0.364, 0.2809]], "relaxed_in": "r²SCAN", "starting_structure": "a calculated one, made by putting other elements into a structure from the Materials Project or the Crystallography Open Database and relaxing it with the learned potential PET-OMat"}, "values": {"net_doping_per_cm3": [1e+18, 1e+19, 1e+20, 1e+21], "seebeck_coefficient_microvolt_per_K": {"300 K": [420, 231, 110, 78], "600 K": [591, 397, 234, 129], "900 K": [702, 505, 318, 164]}, "seebeck_coefficient_with_scattering_by_density_of_states_microvolt_per_K": {"300 K": [357, 170, 6, 0], "600 K": [466, 270, 89, 1], "900 K": [551, 353, 164, 33]}, "seebeck_coefficient_by_axis_microvolt_per_K": {"a": {"300 K": [417, 227, 102, 77], "600 K": [582, 388, 226, 128], "900 K": [696, 499, 313, 165]}, "c": {"300 K": [426, 238, 121, 79], "600 K": [604, 410, 244, 130], "900 K": [709, 512, 323, 163]}}, "conductivity_over_relaxation_time_1e18_per_ohm_m_s": {"300 K": [0.05, 0.5, 4.0, 20], "600 K": [0.034, 0.33, 2.9, 19], "900 K": [0.024, 0.24, 2.2, 18]}, "conductivity_over_relaxation_time_by_axis_1e18_per_ohm_m_s": {"a": {"300 K": [0.045, 0.44, 3.4, 16], "600 K": [0.029, 0.28, 2.4, 15], "900 K": [0.019, 0.19, 1.8, 14]}, "c": {"300 K": [0.06, 0.6, 5.1, 30], "600 K": [0.044, 0.43, 3.9, 28], "900 K": [0.032, 0.32, 3.1, 25]}}, "undoped_seebeck_coefficient_microvolt_per_K": {"900 K": -322}, "undoped_seebeck_coefficient_with_scattering_by_density_of_states_microvolt_per_K": {"900 K": -642}, "undoped_seebeck_coefficient_by_axis_microvolt_per_K": {"a": {"900 K": -419}, "c": {"900 K": -157}}, "undoped_conductivity_over_relaxation_time_1e18_per_ohm_m_s": {"900 K": 0.00019}, "undoped_conductivity_over_relaxation_time_by_axis_1e18_per_ohm_m_s": {"a": {"900 K": 0.00018}, "c": {"900 K": 0.00022}}, "undoped_carriers_of_each_sign_per_cm3": {"900 K": 2700000000000000.0}, "fermi_level_below_the_valence_band_top_eV": {"300 K": [-0.06, 0.01, 0.11, 0.24], "600 K": [-0.2, -0.08, 0.05, 0.22], "900 K": [-0.39, -0.22, -0.03, 0.18]}, "conductivity_mass_in_electron_masses": {"300 K": [0.56, 0.57, 0.71, 1.4], "600 K": [0.83, 0.85, 0.97, 1.5], "900 K": [1.2, 1.2, 1.3, 1.6]}, "seebeck_mass_in_electron_masses": {"300 K": [0.57, 0.58, 0.87, 2.7], "600 K": [1.1, 1.1, 1.4, 2.5], "900 K": [1.7, 1.7, 1.8, 2.3]}, "highest_power_factor_over_relaxation_time_1e10_W_per_m_K2_s": {"300 K": 12, "600 K": 32, "900 K": 47}, "doping_at_that_power_factor_per_cm3": {"300 K": 1e+21, "600 K": 1e+21, "900 K": 1e+21}, "seebeck_coefficient_at_that_power_factor_microvolt_per_K": {"300 K": 78, "600 K": 129, "900 K": 164}, "with_a_coefficient_of_at_least_100_microvolt_per_K": {"highest_power_factor_over_relaxation_time_1e10_W_per_m_K2_s": {"300 K": 7.4}, "doping_at_that_power_factor_per_cm3": {"300 K": 2e+20}, "seebeck_coefficient_at_that_power_factor_microvolt_per_K": {"300 K": 100}}, "gap_of_these_bands_eV": 1.62}, "ground_state": {"method": "r²SCAN", "program": "dft", "energy_above_hull_meV_per_atom": 0, "magnetic_order": "none"}, "notes_on_the_results": {"notes": ["The bands are r²SCAN's, corrected by a fit to HSE06's own levels at 55 k-points. Near the edges the fit misses a point that is left out of it by about 6 meV, on average.", "The bands have a gap of 1.62 eV, against a gap of 0.96 eV in r²SCAN with spin–orbit coupling.", "Within 0.3 eV of their top, the valence bands have maxima at A (one valley), at a point near k = (0.67, −0.33, 0.01) (2 valleys, in one spin–orbit branch, 0.14 eV lower) and at M (one valley, in one spin–orbit branch, 0.23 eV lower). Here k is in the reciprocal axes of the conventional cell. Valleys with a barrier of under 15 meV between them count as one. Where the coupling parts the spins, a valley that is named for a point may lie beside it.", "The undoped values hang on the gap, and the coefficient above all on the assumption that electrons and holes have the same relaxation time. At 900 K they hold only for a perfect crystal, since a real one's defects can outnumber so few carriers. At 900 K the coefficient can be tens of μV/K off, since the sums count no state over 18 kT from the Fermi level. At 300 and 600 K the gap is too wide for the sums to give them.", "The highest power factor is sought among the dopings of 10¹⁷ to 10²¹ per cm³ that give the coefficient the carriers' own sign, and leave the Fermi level within 0.5 eV of the gap. At 300, 600 and 900 K it is still rising at one of those limits. At 300 K its coefficient is under 100 μV/K in size, so the carriers' own conduction of heat would leave a poor thermoelectric."]}, "run_times": {"this_property": ["r²SCAN+SOC single point with band energies, 3 runs (9 atoms, 96 k-points): from 16 s (bands at 25 k-points) to 32 s (bands at 139 k-points) on 16 vCPUs (Intel Xeon), summing to 66 s.", "r²SCAN+SOC single point with band energies, 2 runs (9 atoms, 96 k-points): 19 s (bands at 3 k-points) and 27 s (bands at 13 k-points) on 4 vCPUs (Intel Xeon).", "Gaussian-process model of a hybrid's correction to the bands, 4 runs: 1 to 2 s each on 4 vCPUs (AMD EPYC), summing to 6 s.", "HSE06+SOC single point with band energies, 3 runs (9 atoms, 4×4×4 k-mesh, light settings): from 2.4 min (bands at 12 k-points) to 5.0 min (bands at 18 k-points) on 16 vCPUs (Intel Xeon), summing to 10 min.", "BoltzTraP2, band interpolation and Boltzmann transport (9 atoms, 10 bands, 111 irreducible k-points): 7 s on 4 vCPUs (AMD EPYC).", "BoltzTraP2, band interpolation and search for valleys (9 atoms, 10 bands, 111 irreducible k-points): 3 s on 4 vCPUs (AMD EPYC).", "Together these used 3.2 vCPU-hours."]}}